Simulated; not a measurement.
{"formula": "Ba2MnO3", "space_group": "C2/c", "property": "refractive index and optical absorption", "method": {"name": "r²SCAN+U by independent particles, moved to HSE06's gap, without excitons, local fields, phonons or spin–orbit coupling", "program": "dft", "known_error": "We have no test on magnets, and in our tests on 54 other crystals with direct gaps over 1.2 eV, it missed the refractive index measured below the gap by 3% on average."}, "notes": ["In a magnet one shift for all transitions is crude, and those within an ion's own shell, which colour many such crystals, are missing.", "The onsets share the error of HSE06's gap. In our tests on 44 magnetic insulators of 3d metals, HSE06 missed the measured gap, mostly an edge of absorption, by 0.7 eV on average, and was usually too wide.", "The remaining notes are on the crystal's structure and ground state.", "A measured crystal that otherwise matches it is reported with a distortion to a lower symmetry, which the calculated one lacks.", "In our tests on oxides of divalent Mn or Ni, the gap in r²SCAN with a U was mostly too narrow, by up to 1.8 eV.", "r²SCAN+U can choose the wrong magnetic order, or give one to a crystal that really has none."], "structure": {"cell": {"a": 5.825, "b": 11.6, "c": 12.696, "beta": 93.76}, "sites": [["Ba", "8f", 0.2292, 0.2056, 0.3498], ["Ba", "8f", 0.2353, 0.1052, 0.9262], ["Mn", "8f", 0.2156, 0.4967, 0.8323], ["O", "4e", 0, 0.005, 0.25], ["O", "4e", 0, 0.3929, 0.25], ["O", "8f", 0.1842, 0.3268, 0.8683], ["O", "8f", 0.2276, 0.0979, 0.5357]], "relaxed_in": "r²SCAN+U (U = 1.7 eV on Mn)", "starting_structure": "a measured one from the Crystallography Open Database"}, "values": {"refractive_index_at_long_wavelengths": 2.01, "electronic_permittivity": 4.05, "refractive_index_at_589_nm": 2.07, "refractive_index_at_589_nm_by_polarisation": {"at 14° from a": 2.06, "at 11° from c": 2.07, "along b": 2.09}, "birefringence_at_long_wavelengths": 0.027, "birefringence_at_589_nm": 0.032, "abbe_number": 22, "onset_of_direct_absorption_at_1_per_μm_eV": 3.53, "onset_above_band_gap_eV": 0.04, "onset_of_direct_absorption_at_10_per_μm_eV": 4.08, "direct_absorption_at_589_nm_per_μm": 0, "efficiency_of_an_ideal_solar_cell_0.5_μm_thick_by_direct_absorption_percent": 1.1}, "ground_state": {"method": "r²SCAN+U", "program": "dft", "energy_above_hull_meV_per_atom": 0, "magnetic_order": "antiferromagnetic"}, "notes_on_the_results": {"notes": ["Every transition is moved up by 0.73 eV, which makes the least direct gap 3.51 eV, as in HSE06. That is also its band gap, to within 0.02 eV.", "The transition across r²SCAN+U's least direct gap, at Γ, is weak: its Kane energy 2|p|²/m is 0.13 eV, as a mean over polarisations. The first transition at that point whose mean Kane energy is 1 eV or more lies 2.57 eV higher.", "The polarisations' onsets lie close together: their spread, from where one reaches 1 per μm to where all do, is 0.07 eV.", "Up to 11 eV, the mean ε₂, smoothed, has a peak of 4.8 at 8.4 eV.", "The remaining notes are on the crystal's structure and ground state.", "The crystal's relaxation began in space group Cc with 24 atoms in the primitive cell, and ended within 0.03 Å of the higher symmetry of space group C2/c."]}, "run_times": {"this_property": ["HSE06 single point with band energies (24 atoms, 24 k-points, bands at 1 k-point, spin-polarised): 1.7 min on 16 vCPUs (AMD EPYC).", "r²SCAN+U single point with independent-particle optics, 2 runs (24 atoms, 120 k-points, spin-polarised): 2.9 min (1 k-point for the optics, 102 empty bands) and 23 min (145 empty bands) on 16 vCPUs.", "Together these used 7.2 vCPU-hours."]}}